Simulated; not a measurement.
{"formula": "Zr2Cu2Sn", "space_group": "P4/mbm", "property": "relaxed structure and formation energy", "method": {"name": "r²SCAN", "program": "dft", "known_error": "On alloys and other crystals with few anions or none in our tests, it missed measured formation enthalpies by 0.05 eV per atom and volumes by 1.5% on average. Its competing phases and elements may have used any of our builds. Put on one zero, their energies agreed within 0.13 meV per atom in nine of ten, but about one magnetic run in fifty ended in another state."}, "notes": ["A learned potential took the relaxation's first steps, and DFT finished it. No distortion of lower symmetry was looked for, except any that an order of spins or orbitals brings, so the crystal may be unstable against one.", "The values with spin–orbit coupling rest on a further run, with no atom moved. All the others leave it out.", "The hull is built from a list of measured and predicted phases of these elements, in the same method. Most of those were relaxed by a learned potential and then loosely by DFT, which in a few left the potential's cell as it was.", "In our tests the cohesive energies of 22 transition metals missed by 0.4 eV per atom on average, and a compound carries its elements' errors in proportion.", "The states at the Fermi level are averaged over about 0.1 eV.", "The formation energy is relative to ω-Zr (lower in r²SCAN than its usual form), fcc Cu and grey Sn.", "Our list of phases has no other structure of this formula, so none was compared.", "r²SCAN puts grey tin, the reference for Sn, about 0.1 eV per atom too far below white tin, the metal (against the real difference in Mehl et al., arXiv:2010.07168). So a metal's formation energy can be about 0.1 eV too high for each Sn atom, as our fit to measured intermetallics also finds, with a wide scatter. That changes its energy above the hull only where elemental Sn is a competing phase."], "structure": {"cell": {"a": 6.726, "c": 3.992}, "sites": [["Zr", "4g", 0.166, 0.666, 0], ["Cu", "4h", 0.3739, 0.8739, 0.5], ["Sn", "2b", 0, 0, 0.5]], "relaxed_in": "r²SCAN", "before_relaxation": {"source": "a calculated one from the Alexandria database", "space_group": "P4/mbm", "cell": {"a": 6.799, "c": 3.984}, "sites": [["Zr", "4g", 0.1668, 0.6668, 0], ["Cu", "4h", 0.3739, 0.8739, 0.5], ["Sn", "2b", 0, 0, 0.5]]}}, "values": {"formation_energy_eV_per_atom": -0.375, "energy_above_hull_meV_per_atom": 44, "cohesive_energy_eV_per_atom": 4.86, "band_gap_eV": 0.0, "states_at_fermi_level_per_eV_per_atom": 0.41, "unenhanced_sommerfeld_coefficient_mJ_per_K2_per_mol_of_atoms": 0.98, "density_g_per_cm3": 7.87, "volume_Å3_per_atom": 18.06, "magnetic_order": "none", "formation_energy_with_spin_orbit_eV_per_atom": -0.375, "band_gap_with_spin_orbit_eV": 0.0, "states_at_fermi_level_with_spin_orbit_per_eV_per_atom": 0.41, "dimensions_of_bonding": 3, "is_polar": false, "nearest_neighbours_Å": {"Cu–Cu": 2.4, "Cu–Sn": 2.65, "Zr–Cu": 2.81}, "neighbours": {"Zr": "6 Cu at 2.81 Å, 5 Zr (1 at 3.16 and 4 at 3.55 Å) and 4 Sn at 3.21 Å", "Cu": "1 Cu at 2.40 Å, 2 Sn at 2.65 Å and 6 Zr at 2.81 Å", "Sn": "4 Cu at 2.65 Å and 8 Zr at 3.21 Å [cuboctahedron]"}, "shortest_distances_of_other_pairs_Å": {"Sn–Sn": 3.99}, "lowest_mixture_of_other_formulas": [{"formula": "Zr14Cu51", "space_group": "P-6", "share_of_atoms": 0.457, "formation_energy_eV_per_atom": -0.176, "structure_is_from": "the Materials Project"}, {"formula": "Zr10CuSn7", "space_group": "P-31m", "share_of_atoms": 0.344, "formation_energy_eV_per_atom": -0.638, "structure_is_by_analogy": true}, {"formula": "Zr5CuSn3", "space_group": "P6_3/mcm", "share_of_atoms": 0.199, "formation_energy_eV_per_atom": -0.595, "structure_is_from": "the Materials Project"}], "energy_above_that_mixture_meV_per_atom": 44}, "notes_on_the_results": {"notes": ["No lower state came from starting with parallel spins."]}, "run_times": {"relaxation_and_ground_state": ["The learned potential PET-MAD, first guess at the structure, which DFT may not use (10 atoms): 13 s on 4 vCPUs (AMD EPYC).", "r²SCAN single point, 5 runs (10 atoms): from 12 s (180 k-points, light settings) to 26 s (180 k-points, spin-polarised, light settings) on 4 vCPUs (Intel Xeon), summing to 98 s.", "r²SCAN relaxation (10 atoms, 216 k-points, 6 steps): 36 s on 4 vCPUs (Intel Xeon).", "r²SCAN single point with band energies (10 atoms, 224 k-points, bands at 138 k-points): 8 s on 16 vCPUs (Intel Xeon).", "r²SCAN single point with density of states (10 atoms, 108 k-points, 864-point k-mesh for the density of states): 27 s on 4 vCPUs (Intel Xeon).", "r²SCAN+SOC single point with density of states (10 atoms, 108 k-points, 864-point k-mesh for the density of states): 24 s on 16 vCPUs (Intel Xeon).", "Together these used 20 vCPU-minutes."]}}